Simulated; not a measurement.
{"formula": "InI3", "space_group": "C2/c", "property": "Bader charges", "method": {"name": "r²SCAN+rVV10, with Bader's analysis of the density", "program": "our DFT code", "known_error": "In our tests on over 100 crystals, our DFT code's and VASP's mean charges of an element differed by 0.01 e in the median, and by about 0.3 e at most, in perchlorates, where our DFT code's match a calculation with all the electrons."}, "notes": ["A Bader charge is not an oxidation state: in a salt it's usually smaller, and in an alloy it also counts how the atoms share the space.", "Our own script averages the atoms' charges, and gives any maximum of the density on a bond between two like atoms of a non-metal or metalloid to those atoms.", "The values leave out spin–orbit coupling.", "The remaining notes are on the crystal's structure and ground state.", "The gap of a halide in r²SCAN+rVV10 is typically 25 to 35% too narrow, by our tests.", "With spin–orbit coupling a gap in r²SCAN+rVV10 is usually too narrow, so it needn't be nearer the real one than the gap without."], "caution": "The crystal's structure or ground state is in some doubt; see the notes after the results.", "structure": {"cell": {"a": 12.031, "b": 12.09, "c": 7.568, "beta": 138.68}, "sites": [["In", "4e", 0, 0.0715, 0.25], ["I", "4e", 0, 0.2939, 0.25], ["I", "8f", 0.2262, 0.0681, 0.8504]], "relaxed_in": "r²SCAN+rVV10", "starting_structure": "a calculated one from the Alexandria database"}, "values": {"mean_charges_e": {"In": 1.18, "I": -0.39}, "mean_basin_volumes_Å3": {"In": 19.8, "I": 51.0}}, "ground_state": {"method": "r²SCAN+rVV10", "program": "our DFT code", "energy_above_hull_meV_per_atom": 54, "magnetic_order": "none"}, "notes_on_the_results": {"notes": ["The basins leave out 5% of the cell, where the density is under 0.001 electrons per bohr³.", "The remaining notes are on the crystal's structure and ground state.", "The crystal's relaxation moved far from the starting structure.", "The crystal lies 54 meV per atom above another structure of this formula, one built by analogy with a form of InBr₃, in space group C2/m."]}, "run_times": {"this_property": ["Our DFT code, r²SCAN+rVV10 single point with Bader charges (8 atoms, 105 k-points): 50 s on 4 vCPUs (Intel Xeon)."]}}